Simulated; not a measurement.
{"film": "amorphous In–Zn oxide (In:Zn = 1:1)", "defect": "one added H", "method": "Plane-wave PAW DFT in VASP 6.6.1, with the potentials In_d, Ga_d_GW, Zn, O and H, at 450 eV, in a periodic amorphous cell of about 72 metal atoms, made self-consistent at the one k-point (¼, ¼, ¼). Each run begins with a rough one in PBEsol, which in a charged cell gives a BRMIX warning, as it starts from neutral atoms. Every run is a single point at a structure that r²SCAN relaxed in our DFT code, in a cell that a learned potential had quenched. A defect's structure is a minimum from a search about one site. It needn't be the lowest there, nor its charge the stable one. The cell has one defect for about 100 O, and a uniform background cancels any charge. Its O are matched to the perfect film's by the least movement, which also names any vacant site, and a distance from the defect is from the nearest of that site and its H. r²SCAN and LAK are meta-GGAs, and HSE06 is a screened hybrid. A shift is a core electron's binding energy, as XPS sees it, less its element's mean in the perfect cell. An initial-state shift has no hole, and is that of the depth of r²SCAN's 1s level, for the metals too. A shift with the hole comes from the cost in total energy of taking an electron from one atom's O 1s, In 3d, Ga 2p or Zn 2p shell and out of the cell, while the valence electrons relax, without spin, and the atoms and the other core electrons are held. That cost less the 1s level's depth is set against its mean over eight O, or two atoms of that metal, drawn at random from the perfect cell, and the difference is added to the initial-state shift. A defect's cell is aligned with the perfect one on the levels of the half of the atoms that lie furthest from the defect. The atoms described are any hydroxyl's O, the nearest metal to any H on metal and, where electrons are trapped, the nearby metal or pair of metals whose spheres gain most s electrons in r²SCAN. Beside an H, those must also match the metals that hold the electrons in our DFT code. If that leaves no O or no metal, the most changed one is added, which is that within 4 Å whose 1s level the defect moves most, up or down. In, Ga and Zn count as bonded to O within 2.65, 2.35 and 2.5 Å, and to H within 2.45, 2.2 and 2.25, and H to O within 1.3.", "film's_making": "The film is modelled by 7 cubic, periodic and stoichiometric cells of 162 atoms, with no surface and no hydrogen of their own. A learned potential cooled each from a melt, at 10 K/ps from 1,900 to 700 K, at no pressure. 5 more of this film's cells were dropped for beginning to crystallise. r²SCAN relaxed the cells to zero pressure, though a cube keeps a shear stress of about 1 GPa, and aged them: it put a vacancy (neutral, and +2) or a proton at each O, or a hydride beside each metal atom, relaxed, undid that and relaxed again, and kept any form that was over 0.04 eV lower with no O–O or metal–metal bond. A wider search can still find lower ones. A sputtered or ALD film isn't made so, and its structure may differ.", "known_errors": "An initial-state shift can have the wrong sign beside a defect: in our first 450 or so defects, r²SCAN's hole added 0.4 to 1.0 eV at a hydroxyl, and took 0.3 to 1.0 eV from a metal with trapped electrons, 0.2 ± 0.1 from a hydride's metal and 0.1 ± 0.2 from an O beside a vacancy. Beside a charged defect that was alone, with no free carriers, the shifts would be roughly 0.2 eV higher for each positive charge and lower for each negative one, which can be 100% of them, and that isn't added. The few drawn atoms leave the zero of the shifts with a hole unsure by about 0.04 eV, or 8% of a shift of 0.5 eV. In five defects' cells, a cutoff of 600 eV or four k-points moved r²SCAN's shifts by at most 0.01 eV, or 2% of their mean size. Between gases, such shifts were within about 5% of those of PySCF with all electrons, though each metal had only two or three gases. No larger cell was tried, and no second code has repeated a film.", "lab_check": "Against hydroxyls' measured O 1s shifts in eight crystalline hydroxides and oxyhydroxides, r²SCAN's were 14% (0.16 eV) off on average, mostly too small, which passes our bar of 25%. LAK's and HSE06's were 12% off. In amorphous InGaZnO₄, ZnGa₂O₄ and ZnAl₂O₄, seven separations of O 1s from a metal's line, less the same in that metal's own oxide, were 92% (0.23 eV) off in r²SCAN, which misses that bar, though the sources themselves scatter by 0.1 to 0.3 eV. The shifts of metal–metal bonds in GaSe and InSe had the right sign and were 33% too small, but are too few for a test. No shift at a vacancy or a hydride was checked.", "series": "XPS shifts: added H atoms in amorphous In–Zn oxide (In:Zn = 1:1)", "cell": {"name": "cell 3, site 123", "atoms_with_no_defect": "In36 Zn36 O90", "side_Å": 12.68, "film's_density_g/cm³": 6.32}, "charge": "−1", "hydrogen_is": "a hydroxyl", "atoms_within_4_Å_of_the_defect_or_described_below,_by_their_numbers_in_this_cell,_xyz_in_Å": "H 162: 0.00 0.00 0.00; O 125: -0.89 0.35 -0.27; O 82: 1.52 -0.15 0.68; Zn 49: 0.92 0.75 -2.22; Zn 57: 0.05 -2.15 -1.32; Zn 40: 1.85 1.76 0.33; In 13: 0.63 -0.96 2.33; In 28: -1.55 1.63 1.38; O 91: 1.59 -1.18 -1.79; Zn 51: -2.65 -0.64 -0.39; O 123: 1.01 2.50 -1.36; O 142: -1.81 -1.97 -1.59; O 118: 0.29 2.78 1.40; O 128: -0.81 0.41 3.06; O 83: -0.81 0.78 -3.16; O 122: -3.07 0.10 1.40; In 6: 3.30 -0.89 -0.29; O 133: -2.10 2.86 -0.41; Zn 38: -1.80 2.16 -2.22; O 76: 3.60 1.18 -0.78; In 10: -1.42 -3.04 2.02", "about_this_form": ["Its H is bonded as at charge +1, and metals nearby trap the two further electrons. Except in Ga-rich films with no In, such forms nearly always lie over their site's form at +1 in HSE06, even with the Fermi level at the conduction edge."], "atoms": [{"line": "O 1s of atom 125", "is": "a hydroxyl's O", "neighbours_(and_how_many_O_each_metal_has)": "Zn at 2.02 Å (4 O), In at 2.19 Å (6 O); H at 0.993 Å", "from_the_defect_Å": 0.99, "in_the_perfect_film": "Zn at 1.97 Å (4 O), In at 2.08 Å (5 O), Zn at 2.16 Å (4 O), In at 2.23 Å (5 O)", "moved_from_there_Å": 2.26, "initial-state_shift_in_r²SCAN_eV": -0.11, "of_which_the_change_from_the_perfect_film_eV": -0.21, "shift_with_the_hole_eV": {"r²SCAN": 0.44, "LAK": 0.56, "HSE06": 0.43}}, {"line": "In 3d of atom 10", "is": "a metal with a share of the trapped electrons", "neighbours": "O at 2.16, 2.17 and 2.17 Å; nearest metal In at 2.93 Å", "from_the_defect_Å": 3.91, "in_the_perfect_film": "O at 2.08, 2.11, 2.14, 2.17 and 2.24 Å; nearest metal In at 3.15 Å", "moved_from_there_Å": 0.23, "s_electrons_gained_in_r²SCAN": 0.22, "initial-state_shift_in_r²SCAN_eV": 0.45, "of_which_the_change_from_the_perfect_film_eV": 0.1, "shift_with_the_hole_eV": {"r²SCAN": -0.08, "LAK": -0.1, "HSE06": -0.13}}], "other_atoms_within_4_Å": {"columns": "the atom (and its neighbours), its distance from the defect in Å, its initial-state shift in r²SCAN, and the change in that from the perfect film, in eV", "rows": ["O 82 (In2Zn) 1.67 -0.56 0.22", "Zn 49 (4 O) 2.52 -0.19 -0.02", "Zn 57 (3 O, was 4 O) 2.52 0.99 0.72", "Zn 40 (5 O) 2.58 -0.48 0.17", "In 13 (4 O, was 5 O) 2.59 -0.22 0.24", "In 28 (6 O, was 5 O) 2.64 -0.32 -0.36", "O 91 (InZn4) 2.67 -0.17 0.20", "Zn 51 (4 O) 2.75 0.52 -0.33", "O 123 (InZn3) 3.02 -0.15 0.01", "O 142 (InZn3) 3.12 0.81 0.42", "O 118 (In2Zn2) 3.13 -0.17 -0.12", "O 128 (In2Zn2) 3.19 -0.04 -0.28", "O 83 (In2Zn2) 3.35 0.03 0.07", "O 122 (InZn3) 3.38 -0.28 -0.40", "In 6 (6 O) 3.43 -0.34 0.07", "O 133 (In2Zn2) 3.57 -0.11 -0.22", "Zn 38 (4 O) 3.58 -0.06 0.04", "O 76 (In3Zn) 3.86 -0.51 0.10"]}, "initial-state_shifts_in_r²SCAN_of_the_cell's_89_O_other_than_a_hydroxyl's": {"mean_change_from_the_perfect_film_of_the_10_within_4_Å_eV": 0.0, "greatest_eV": {"here": 0.81, "at_the_same_sites_in_the_perfect_film": 0.83}, "number_over_+0.8_eV": {"here": 1, "at_the_same_sites_in_the_perfect_film": 1}}, "rough_addition_to_the_shifts_beside_the_defect_if_it_were_alone,_with_no_background_or_free_carriers,_as_a_point_charge_in_the_film's_calculated_static_permittivity_eV": -0.18, "mean_seconds_for_one_hole_on_16_vCPUs,_with_the_last_two_starting_from_r²SCAN's_orbitals": {"the start in PBEsol": 424, "r²SCAN": 678, "LAK": 611, "HSE06": 2936}, "run_times": ["r²SCAN ground state, with core levels and field gradients, in VASP, 2 runs (162 to 163 atoms): 575 to 647 s each on 16 vCPUs (AMD EPYC, Intel Xeon).", "single points with a core hole in r²SCAN, then LAK, then HSE06, in VASP, 2 runs (163 atoms): 4,621 to 4,680 s each on 16 vCPUs (AMD EPYC).", "LAK ground state, with core levels and field gradients, in VASP (163 atoms): 663 s on 16 vCPUs (Intel Xeon).", "HSE06 ground state, with core levels and field gradients, in VASP (163 atoms): 3,515 s on 16 vCPUs (AMD EPYC)."]}